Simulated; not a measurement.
{"formula": "TlScSe4", "space_group": "P4/nbm", "property": "relaxed structure and formation energy", "method": {"name": "r²SCAN+rVV10", "program": "our DFT code"}, "notes": ["A learned potential took the relaxation's first steps, and DFT finished it. No distortion of lower symmetry was looked for, except any that an order of spins or orbitals brings, so the crystal may be unstable against one.", "The values with spin–orbit coupling rest on a further run, with no atom moved. All the others leave it out. In our tests on six compounds, our DFT code and VASP differed by 0.01 eV per atom on average in the coupling's effect on the formation energy.", "The hull is built from a list of measured and predicted phases of these elements, in the same method. Most of those were relaxed by a learned potential and then loosely by DFT, which in a few left the potential's cell as it was.", "In our tests the cohesive energies of 22 transition metals missed by 0.4 eV per atom on average, and a compound carries its elements' errors in proportion.", "Without spin–orbit coupling, which lowers free atoms of Tl, Pb, Bi and Po, the cohesive energy is too high.", "The formation energy is relative to hcp Tl, hcp Sc (ferromagnetic in r²SCAN+rVV10, unlike the real metal; the moments lower that metal by about 40 meV per Sc atom) and trigonal Se.", "Our list of phases has no other structure of this formula, so none was compared."], "caution": "Some of these results are doubtful; see the notes after them.", "structure": {"origin_choice": 2, "cell": {"a": 6.052, "c": 8.103}, "sites": [["Tl", "2a", 0.25, 0.25, 0], ["Sc", "2b", 0.25, 0.25, 0.5], ["Se", "8m", 0.11, 0.89, 0.3008]], "relaxed_in": "r²SCAN+rVV10", "before_relaxation": {"source": "a calculated one, made by putting other elements into a structure from the Materials Project or the Crystallography Open Database and relaxing it with the learned potential PET-OMat", "space_group": "P4/nbm", "origin_choice": 2, "cell": {"a": 6.096, "c": 8.316}, "sites": [["Tl", "2a", 0.25, 0.25, 0], ["Sc", "2b", 0.25, 0.25, 0.5], ["Se", "8m", 0.1085, 0.8915, 0.304]]}}, "values": {"formation_energy_eV_per_atom": -0.933, "energy_above_hull_meV_per_atom": 38, "cohesive_energy_eV_per_atom": 3.83, "band_gap_eV": 0.36, "gap_is_direct": false, "least_direct_gap_eV": 1.5, "density_g_per_cm3": 6.33, "volume_Å3_per_atom": 24.73, "magnetic_order": "none", "formation_energy_with_spin_orbit_eV_per_atom": -0.907, "band_gap_with_spin_orbit_eV": 0.34, "least_direct_gap_with_spin_orbit_eV": 1.34, "dimensions_of_bonding": 3, "is_polar": false, "nearest_neighbours_Å": {"Se–Se": 2.4, "Sc–Se": 2.84, "Tl–Se": 3.38}, "neighbours": {"Tl": "8 Se at 3.38 Å", "Sc": "8 Se at 2.84 Å [ScSe₈ square antiprism]", "Se": "1 Se at 2.40 Å, 2 Sc at 2.84 Å and 2 Tl at 3.38 Å"}, "lowest_mixture_of_other_formulas": [{"formula": "TlScSe2", "space_group": "R-3m", "share_of_atoms": 0.667, "formation_energy_eV_per_atom": -1.457, "structure_is_from": "the Materials Project"}, {"formula": "Se", "share_of_atoms": 0.333}], "energy_above_that_mixture_meV_per_atom": 38}, "notes_on_the_results": {"notes": ["With a gap as narrow as this crystal's, r²SCAN+rVV10 can put the wrong valley lowest, as it does in Ge.", "Through its 8 Se, Tl shares faces with 2 Sc, edges with 4 Tl, and corners with 8 Sc. Through its 8 Se, Sc shares faces with 2 Tl, edges with 4 Sc, and corners with 8 Tl.", "No moments survive from a start with parallel spins.", "The band gap is indirect, from Z to a point near k = (0.28, 0.28, 0.46). The least direct gap lies at a point near k = (0.3, 0.3, 0.5). Here k is in the reciprocal axes of the conventional cell.", "In r²SCAN+rVV10, a gap as narrow as this crystal's is often half the real one, or less."], "on_the_method": {"known_error": "On compounds with a large volume per atom in our tests, it missed measured formation enthalpies by 0.06 eV per atom and volumes by 1.7% on average. Its competing phases and elements may have used any of our builds. Put on one zero, their energies agreed within 0.13 meV per atom in nine of ten, but about one magnetic run in fifty ended in another state."}}, "run_times": {"relaxation_and_ground_state": ["The learned potential PET-MAD, first guess at the structure, which DFT may not use (12 atoms): 14 s on 4 vCPUs (AMD EPYC).", "Our DFT code, r²SCAN+rVV10 single point, 5 runs (12 atoms): from 8 s (36 k-points, light settings) to 25 s (256 k-points) on 4 vCPUs (Intel Xeon), summing to 87 s.", "Our DFT code, r²SCAN+rVV10 relaxation, 2 runs (12 atoms): 8 s (150 k-points, 2 steps) and 13 s (64 k-points, 6 steps) on 16 vCPUs (Intel Xeon).", "Our DFT code, r²SCAN+rVV10 single point with band energies (12 atoms, 72 k-points, bands at 68 k-points): 9 s on 16 vCPUs (Intel Xeon).", "Our DFT code, r²SCAN+rVV10 single point with band energies (12 atoms, 72 k-points, bands at 20 k-points): 25 s on 4 vCPUs (Intel Xeon).", "Our DFT code, r²SCAN+rVV10+SOC single point with band energies (12 atoms, 36 k-points, bands at 14 k-points): 15 s on 16 vCPUs (Intel Xeon).", "Together these used 20 vCPU-minutes."]}}